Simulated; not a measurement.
{"formula": "NaBr", "space_group": "Fm-3m", "property": "sound speeds, the Debye temperature, and rough estimates of the thermal conductivity", "method": {"name": "Christoffel's equation for sound, starting from the crystal as relaxed in r²SCAN", "program": "VASP 6.6.1", "run_in": "r²SCAN", "by_quantity": ["Debye temperature, longitudinal speed of sound, transverse speed of sound: r²SCAN, from the elastic constants"], "in_general": "The elastic constants, from strained cells in the ground state's own method, give the speeds and the Debye temperature. Cahill's model gives the conductivity of a glass, and Slack's formula a rough one for the crystal, with no scattering calculated and the anharmonicity guessed from Poisson's ratio. In our test on 51 measured crystals, with r²SCAN's elastic constants, Slack's was typically off by a factor of 2.6, either way. The ground state's own program gives the stresses. Our own scripts fit the elastic constants to them, and apply the published formulas."}, "values": {"longitudinal_sound_speed_of_a_polycrystal_in_km/s": 3.51, "shear_sound_speed_of_a_polycrystal_in_km/s": 2.04, "Debye_mean_of_the_sound_speeds_in_km/s": 2.25, "highest_sound_speed_in_any_direction_in_km/s": 3.83, "lowest_sound_speed_in_any_direction_in_km/s": 1.81, "acoustic_impedance_of_a_polycrystal_in_MRayl": 11.5, "Debye_temperature_from_the_elastic_constants_in_K": 225, "least_lattice_thermal_conductivity_at_300_K_by_Cahill's_model_in_W/(m_K)": 0.46, "lattice_thermal_conductivity_at_300_K_by_Slack's_formula_in_W/(m_K)": 5.4}, "structure": {"cell": {"a": 5.931}, "sites": [["Na", "4a", 0, 0, 0], ["Br", "4b", 0.5, 0.5, 0.5]], "relaxed_in": "r²SCAN", "starting_structure": "a measured one from the Crystallography Open Database"}, "notes_on_the_results": {"notes": ["Sound, from the elastic constants by VASP's r²SCAN: in a polycrystal 3.51 km/s lengthwise and 2.04 in shear, from a bulk modulus of 22.3 GPa, a shear modulus of 13.6 GPa and a density of 3.28 g/cm³. Its acoustic impedance is 11.5 MRayl.", "The three waves' speeds in km/s are 3.83, 1.81 and 1.81 along a. Over all directions they range from 1.81 to 3.83.", "Debye temperature: 225 K, from a mean speed of 2.25 km/s, which is over the single crystal's directions and weights the slowest waves most.", "Cahill's model gives 0.46 W/(m K) at 300 K for the conductivity that its lattice would have as a glass, which is roughly the least that it could have.", "Slack's formula gives 5.4 W/(m K) at 300 K, for 2 atoms in the primitive cell and a Grüneisen parameter of 1.48, which is only guessed from Poisson's ratio, 0.25. No scattering of phonons was calculated."]}, "run_times": {"this_calculation": ["The learned potential PET-OMat, finite-difference Hessian to precondition DFT's relaxation, 2 runs (2 atoms): 1 s each on 4 vCPUs (AMD EPYC).", "VASP, r²SCAN relaxation in a fixed cell for the elastic constants, 2 runs (2 atoms, 7×7×7 k-mesh, 1 step): 37 to 38 s each on 4 vCPUs (AMD EPYC).", "Together these used 5.1 vCPU-minutes."]}}